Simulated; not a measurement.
{"formula": "Sr4ZnSn", "space_group": "P-1", "property": "relaxed structure and formation energy", "method": {"name": "r²SCAN", "program": "dft", "known_error": "On alloys and other crystals with few anions or none in our tests, it missed measured formation enthalpies by 0.05 eV per atom and volumes by 1.5% on average. Its competing phases and elements may have used any of our builds. Put on one zero, their energies agreed within 0.13 meV per atom in nine of ten, but about one magnetic run in fifty ended in another state."}, "notes": ["A learned potential took the relaxation's first steps, and DFT finished it. No distortion of lower symmetry was looked for, except any that an order of spins or orbitals brings, so the crystal may be unstable against one.", "The values with spin–orbit coupling rest on a further run, with no atom moved and the spins started along c. All the others leave it out.", "The hull is built from a list of measured and predicted phases of these elements, in the same method. Most of those were relaxed by a learned potential and then loosely by DFT, which in a few left the potential's cell as it was.", "The states at the Fermi level are averaged over about 0.1 eV.", "A label such as Sr1 counts that element's sites, in the structure's order.", "The formation energy is relative to fcc Sr (ferromagnetic in r²SCAN, unlike the real metal; the moments lower that metal by about 8 meV per Sr atom), hcp Zn and grey Sn.", "Our list of phases has no other structure of this formula, so none was compared.", "r²SCAN puts grey tin, the reference for Sn, about 0.1 eV per atom too far below white tin, the metal (against the real difference in Mehl et al., arXiv:2010.07168). So a metal's formation energy can be about 0.1 eV too high for each Sn atom, as our fit to measured intermetallics also finds, with a wide scatter. That changes its energy above the hull only where elemental Sn is a competing phase.", "r²SCAN can give a metal moments that are too large, or that the real one lacks, and can choose the wrong order."], "caution": "Some of these results are doubtful; see the notes after them.", "structure": {"cell": {"a": 7.126, "b": 8.844, "c": 8.97, "alpha": 113.37, "beta": 99.78, "gamma": 104.52}, "sites": [["Sr", "2i", 0.0315, 0.3593, 0.2641], ["Sr", "2i", 0.2004, 0.8734, 0.3254], ["Sr", "2i", 0.3674, 0.1479, 0.9488], ["Sr", "2i", 0.4004, 0.4044, 0.6794], ["Zn", "2i", 0.1749, 0.4897, 0.9922], ["Sn", "2i", 0.4086, 0.7751, 0.6428]], "relaxed_in": "r²SCAN", "before_relaxation": {"source": "a calculated one from the Alexandria database", "space_group": "C2/c", "cell": {"a": 10.494, "b": 15.196, "c": 7.165, "beta": 121.43}, "sites": [["Sr", "8f", 0.1263, 0.1784, 0.0902], ["Sr", "8f", 0.1983, 0.4412, 0.2753], ["Zn", "4e", 0, 0.0058, 0.25], ["Sn", "4e", 0, 0.6372, 0.25]]}}, "values": {"formation_energy_eV_per_atom": -0.379, "energy_above_hull_meV_per_atom": 65, "cohesive_energy_eV_per_atom": 2.36, "band_gap_eV": 0.0, "states_at_fermi_level_per_eV_per_atom": 0.34, "unenhanced_sommerfeld_coefficient_mJ_per_K2_per_mol_of_atoms": 0.8, "density_g_per_cm3": 3.71, "volume_Å3_per_atom": 39.89, "magnetic_order": "antiferromagnetic", "kind_of_order_is_decided_in_this_method": true, "net_moment_μB_per_formula_unit": 0.0, "formation_energy_with_spin_orbit_eV_per_atom": -0.379, "band_gap_with_spin_orbit_eV": 0.0, "states_at_fermi_level_with_spin_orbit_per_eV_per_atom": 0.34, "dimensions_of_bonding": 3, "is_polar": false, "nearest_neighbours_Å": {"Zn–Zn": 2.57, "Sr–Zn": 3.29, "Sr–Sn": 3.39}, "neighbours": {"Sr1": "2 Zn at 3.29 and 3.39 Å, 2 Sn at 3.43 and 3.78 Å and 7 Sr at 3.90 to 4.19 Å [1 more Sn at 4.48 Å]", "Sr2": "2 Zn at 3.38 and 3.46 Å, 2 Sn at 3.49 and 3.50 Å and 7 Sr at 4.18 to 4.35 Å", "Sr3": "2 Sn at 3.45 and 3.47 Å, 2 Zn at 3.54 and 3.74 Å and 7 Sr at 3.73 to 4.28 Å", "Sr4": "2 Zn at 3.39 and 3.47 Å, 2 Sn at 3.39 and 3.41 Å and 9 Sr at 3.73 to 4.46 Å", "Zn": "1 Zn at 2.57 Å and 8 Sr at 3.29 to 3.74 Å", "Sn": "8 Sr at 3.39 to 3.78 Å [1 more Sr at 4.48 Å]"}, "lowest_mixture_of_other_formulas": [{"formula": "Sr2Sn", "space_group": "Pnma", "share_of_atoms": 0.5, "formation_energy_eV_per_atom": -0.753, "structure_is_from": "the Materials Project"}, {"formula": "SrZn", "space_group": "Pnma", "share_of_atoms": 0.333, "formation_energy_eV_per_atom": -0.201, "structure_is_from": "the Materials Project"}, {"formula": "Sr", "share_of_atoms": 0.167}], "energy_above_that_mixture_meV_per_atom": 65}, "notes_on_the_results": {"notes": ["The crystal's relaxation began in space group C2/c with 12 atoms in the primitive cell, and didn't keep that symmetry.", "Against the structure on which the magnetic orders were first compared, the lowest one's relaxation strains the crystal by up to 5.8% and shifts atoms by up to 0.51 Å."]}, "run_times": {"relaxation_and_ground_state": ["The learned potential PET-MAD, first guess at the structure, which DFT may not use (12 atoms): 10 s on 4 vCPUs (Intel Xeon).", "r²SCAN single point, 2 runs (12 atoms): 16 s (75 k-points, light settings) and 93 s (24 k-points, spin-polarised) on 4 vCPUs.", "r²SCAN single point, 20 runs (spin-polarised): from 11 s (12 atoms, 75 k-points, light settings) to 2.0 min (24 atoms, 40 k-points, light settings) on 16 vCPUs, summing to 15 min.", "r²SCAN relaxation, 12 runs: from 18 s (12 atoms, 80 k-points, 6 steps) to 14 min (48 atoms, 64 k-points, spin-polarised, 8 steps) on 16 vCPUs (AMD EPYC), summing to 51 min.", "r²SCAN single point with band energies (24 atoms, 128 k-points, bands at 189 k-points, spin-polarised): 4.1 min on 16 vCPUs (AMD EPYC).", "r²SCAN single point with density of states (24 atoms, 24 k-points, 192-point k-mesh for the density of states, spin-polarised): 74 s on 16 vCPUs (AMD EPYC).", "r²SCAN+SOC single point with density of states (24 atoms, 24 k-points, 192-point k-mesh for the density of states): 16 min on 16 vCPUs (Intel Xeon).", "Together these used 23 vCPU-hours."]}}